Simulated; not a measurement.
{"series": "Capture at the levels of v_O in hafnon, HfSiO₄", "what_changes": "the charge", "about": "These values are gathered from the members' own records, and the series may have further members that aren't given here. A pair of members is compared in the methods that have both. The methods disagree on it if two put it in opposite orders, each by more than any stated margin, and it's otherwise too close to tell if one is within that margin. Signs are counted likewise. A percentage is null where the mean size is within the margin. Agreement between methods doesn't show that they're right.", "quantities": [{"quantity": "the level above the valence band, in eV", "methods_and_checks": ["DFT, in supercells of 120 to 224 sites, with the screened hybrid HSE06, r²SCAN with 1/ε∞ of exact exchange (DD-r²SCAN), the middle-range hybrid HISS and plain r²SCAN. Each has its own band edges and its own curves, along the line between the two charges' minima. A small v is a vacancy. HSE06's levels passed their lab check, missing 55 measured ones, mostly in Si, Ge and GaN, by 0.13 eV on average (10% of the gap), while HISS's and r²SCAN's failed it. HSE06's differences within a host missed by 0.14 eV, nearly their own mean size, its only three in oxides were about 0.4 eV too shallow, and no gate oxide or silicon nitride was checked."], "members": [{"member": "(+2/+1)", "note": "+1 is never the stable charge. Its own record has further notes.", "HSE06": 3.65, "DD-r²SCAN": 4.32, "HISS": 4.34, "r²SCAN": 2.63}, {"member": "(+1/0)", "note": "+1 is never the stable charge.", "HSE06": 3.05, "DD-r²SCAN": 3.94, "HISS": 3.8, "r²SCAN": 2.27}, {"member": "(0/-1)", "note": "-1 is never the stable charge. Its own record has further notes.", "HSE06": 6.41, "DD-r²SCAN": 7.21, "HISS": 7.19, "r²SCAN": 5.51}, {"member": "(-1/-2)", "note": "-1 is never the stable charge. Its own record has further notes.", "HSE06": 6.3, "DD-r²SCAN": 7.16, "HISS": 7.09, "r²SCAN": 5.47}, {"member": "(-2/-3)", "note": "Its own record has further notes.", "HSE06": 6.69, "DD-r²SCAN": 7.51, "HISS": 7.54, "r²SCAN": 5.74}], "agreement": {"margin": 0.03, "all methods": {"on_each_member's_sign": {"agree": 5, "disagree": 0}, "on_each_pair's_order": {"agree": 10, "disagree": 0}}, "DD-r²SCAN against HSE06": {"on_each_member's_sign": {"agree": 5, "disagree": 0}, "on_each_pair's_order": {"agree": 10, "disagree": 0}, "mean_difference": 0.808, "mean_absolute_difference_as_percent_of_the_mean_size": 15.5, "mean_absolute_difference_in_changes_between_members_as_percent_of_their_mean_size": 5.0}, "HISS against HSE06": {"on_each_member's_sign": {"agree": 5, "disagree": 0}, "on_each_pair's_order": {"agree": 10, "disagree": 0}, "mean_difference": 0.772, "mean_absolute_difference_as_percent_of_the_mean_size": 14.8, "mean_absolute_difference_in_changes_between_members_as_percent_of_their_mean_size": 3.6}, "r²SCAN against HSE06": {"on_each_member's_sign": {"agree": 5, "disagree": 0}, "on_each_pair's_order": {"agree": 10, "disagree": 0}, "mean_difference": -0.896, "mean_absolute_difference_as_percent_of_the_mean_size": 17.2, "mean_absolute_difference_in_changes_between_members_as_percent_of_their_mean_size": 6.0}}}, {"quantity": "the mean of the two charges' relaxation energies, in eV", "methods_and_checks": ["DFT, in supercells of 120 to 224 sites, with the screened hybrid HSE06, r²SCAN with 1/ε∞ of exact exchange (DD-r²SCAN), the middle-range hybrid HISS and plain r²SCAN. Each has its own band edges and its own curves, along the line between the two charges' minima. A small v is a vacancy. These missed their lab check: 20 in HSE06, mostly in GaN, were too large by 0.17 eV on average (53% of their mean), as an offset and not a factor, though changes within a host were good to 28%."], "members": [{"member": "(+2/+1)", "note": "+1 is never the stable charge. Its own record has further notes.", "HSE06": 2.42, "DD-r²SCAN": 2.5, "HISS": 2.55, "r²SCAN": 2.32}, {"member": "(+1/0)", "note": "+1 is never the stable charge.", "HSE06": 1.46, "DD-r²SCAN": 1.51, "HISS": 1.55, "r²SCAN": 1.38}, {"member": "(0/-1)", "note": "-1 is never the stable charge. Its own record has further notes. r²SCAN's rests on an extended curve.", "HSE06": 1.27, "DD-r²SCAN": 1.38, "HISS": 1.38, "r²SCAN": 1.34}, {"member": "(-1/-2)", "note": "-1 is never the stable charge. Its own record has further notes.", "HSE06": 1.03, "DD-r²SCAN": 1.08, "HISS": 1.1, "r²SCAN": 0.95}, {"member": "(-2/-3)", "note": "Its own record has further notes.", "HSE06": 0.88, "DD-r²SCAN": 0.93, "HISS": 0.94, "r²SCAN": 0.81}], "agreement": {"margin": 0.03, "all methods": {"on_each_member's_sign": {"agree": 5, "disagree": 0}, "on_each_pair's_order": {"agree": 10, "disagree": 0}}, "DD-r²SCAN against HSE06": {"on_each_member's_sign": {"agree": 5, "disagree": 0}, "on_each_pair's_order": {"agree": 10, "disagree": 0}, "mean_difference": 0.068, "mean_absolute_difference_as_percent_of_the_mean_size": 4.8, "mean_absolute_difference_in_changes_between_members_as_percent_of_their_mean_size": 4.3}, "HISS against HSE06": {"on_each_member's_sign": {"agree": 5, "disagree": 0}, "on_each_pair's_order": {"agree": 10, "disagree": 0}, "mean_difference": 0.092, "mean_absolute_difference_as_percent_of_the_mean_size": 6.5, "mean_absolute_difference_in_changes_between_members_as_percent_of_their_mean_size": 5.1}, "r²SCAN against HSE06": {"on_each_member's_sign": {"agree": 5, "disagree": 0}, "on_each_pair's_order": {"agree": 10, "disagree": 0}, "mean_difference": -0.052, "mean_absolute_difference_as_percent_of_the_mean_size": 5.7, "mean_absolute_difference_in_changes_between_members_as_percent_of_their_mean_size": 10.0}}}, {"quantity": "the classical barrier to capturing an electron, in eV, where the level is in the gap and the curves give one under 2.5", "methods_and_checks": ["DFT, in supercells of 120 to 224 sites, with the screened hybrid HSE06, r²SCAN with 1/ε∞ of exact exchange (DD-r²SCAN), the middle-range hybrid HISS and plain r²SCAN. Each has its own band edges and its own curves, along the line between the two charges' minima. A small v is a vacancy. These missed their lab check: half of 16 in HSE06 were 0.12 to 2.3 eV where the measured activation energy is under 0.09, so a high one doesn't show that the real capture is slow."], "members": [{"member": "(+2/+1)", "note": "+1 is never the stable charge. Its own record has further notes."}, {"member": "(+1/0)", "note": "+1 is never the stable charge."}, {"member": "(0/-1)", "note": "-1 is never the stable charge. Its own record has further notes. HSE06's, DD-r²SCAN's, HISS's and r²SCAN's rest on an extended curve.", "HSE06": 0.06, "DD-r²SCAN": 0.0, "HISS": 0.04}, {"member": "(-1/-2)", "note": "-1 is never the stable charge. Its own record has further notes.", "HSE06": 0.0, "DD-r²SCAN": 0.03, "HISS": 0.0, "r²SCAN": 0.05}, {"member": "(-2/-3)", "note": "Its own record has further notes.", "HSE06": 0.03, "DD-r²SCAN": 0.01, "HISS": 0.02}]}, {"quantity": "the classical barrier to capturing a hole, in eV, where the level is in the gap and the curves give one under 2.5", "methods_and_checks": ["DFT, in supercells of 120 to 224 sites, with the screened hybrid HSE06, r²SCAN with 1/ε∞ of exact exchange (DD-r²SCAN), the middle-range hybrid HISS and plain r²SCAN. Each has its own band edges and its own curves, along the line between the two charges' minima. A small v is a vacancy. These missed their lab check: half of 16 in HSE06 were 0.12 to 2.3 eV where the measured activation energy is under 0.09, so a high one doesn't show that the real capture is slow."], "members": [{"member": "(+2/+1)", "note": "+1 is never the stable charge. Its own record has further notes.", "r²SCAN": 0.01}, {"member": "(+1/0)", "note": "+1 is never the stable charge."}, {"member": "(0/-1)", "note": "-1 is never the stable charge. Its own record has further notes. HSE06's is over 2.5."}, {"member": "(-1/-2)", "note": "-1 is never the stable charge. Its own record has further notes. HSE06's is over 2.5."}, {"member": "(-2/-3)", "note": "Its own record has further notes. HSE06's is over 2.5."}]}]}